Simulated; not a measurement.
{"material": "I4/mcm Mo₂B(101) on R-3m PdCoO₂(01-15)", "family": "joints between two conductors", "design": {"substrate": "PdCoO2", "film": "Mo2B", "fit": 1}, "method": "One abrupt interface between two stoichiometric slabs in vacuum, at 0 K, with the film strained to the substrate. Indices are on the axes of each space group's standard setting. Each crystal was relaxed beforehand in r²SCAN+rVV10 in VASP. The learned potential PET-MAD ranked its faces and endings, and with D3 chose the arrangement, and but for magnetic metals and some other magnets set the film's thinning and inner displacements and each slab's far face, which DFT holds as they are. r²SCAN+rVV10 in our DFT code (PAW, 480 eV, dipole correction) relaxed up to 6 Å on each side of the interface, and the same atoms of each slab alone, for up to three pairs of endings. The values are those of the pair with the highest work of separation less the cost of its two cuts, which is the potential's less what the bare slabs gain in DFT.", "check_against_measurements": {"summary": "The works were compared with published values for 30 pairs. The 6 pairs of solid elements, whose values rest on estimated surface energies, were 0.27 J/m² off (root mean square), but the 24 of a metal on a carbide, nitride or boride, mostly measured as liquid drops and then raised by 28% (the median by which the solid metals' calculated surface energies exceed their liquids' measured surface tensions), were 1.3 J/m² too high on average, and their differences hardly beat predicting none (1.15 against 1.26 J/m²). The work functions of 41 faces, nearly all of elements, were 0.31 eV off, and 0.11 eV too low on average. Works between other compounds, and the distance, are unchecked. About a fifth of the library was added after this comparison: most of its magnets, ordered alloys and semimetals, every crystal of over 24 atoms, and those with Pr, Nd or a noble gas.", "properties": {"work of separation": {"bar": "missed, with an error in a change of 1.18 J/m², against a bar of 0.45 and 1.44 for predicting no change", "least_change_taken_as_resolved": "1.45 J/m²"}, "contact potential": {"bar": "missed, with an error in a change of 0.41 eV, against a bar of 0.30 and 0.82 for predicting no change", "least_change_taken_as_resolved": "0.45 eV"}}}, "warnings": ["Nothing tests how far the two crystals would react in time, or whether this interface could be grown. Other faces, endings or oxygen contents can give very different values."], "caution": "Some of these results are doubtful; see the notes after them.", "substrate": {"formula": "PdCoO2", "space_group": "R-3m", "lattice_lengths_A": [2.817, 2.817, 17.74], "face": "(01-15)", "cells_in_the_ending": 1, "outer_planes_before_relaxing": "Pd, CoO₂ at 1.0 Å, Pd at 2.0 Å, CoO₂ at 3.0 Å", "on_the_relaxed_bare_face": "each element's outermost atom lies at a depth of 0.0 Å for Pd, 0.7 Å for O and 0.9 Å for Co", "bare_work_function_eV": 4.31}, "film": {"formula": "Mo2B", "space_group": "I4/mcm", "lattice_lengths_A": [5.533, 5.533, 4.753], "face": "(101)", "cells_in_the_ending": 1, "outer_planes_before_relaxing": "MoB, Mo at 0.6 Å, MoB at 1.9 Å, Mo at 2.4 Å", "on_the_relaxed_bare_face": "each element's outermost atom lies at a depth of 0.0 Å for Mo and 0.3 Å for B", "note": "The lattice lengths are the unstrained crystal's, and the bare levels the strained film's.", "bare_work_function_eV": 4.1}, "fit": "4 cells of Mo₂B(101) on 4 of PdCoO₂(01-15), with [010] along [2-1-10], in 80.9 Å² and 180 atoms; the film is strained by +1.8% and −1.6% in the plane and +0.0% along its normal", "values": {"work_of_separation_J_per_m2": 4.3, "shortest_distance_across_A": 2.02, "contact_potential_eV": -0.22}, "standard_errors": {}, "definitions": {"work_of_separation_J_per_m2": "The energy to part the interface into two relaxed slabs, with the film still strained.", "shortest_distance_across_A": "The shortest distance between an atom of the substrate and one of the film.", "contact_potential_eV": "The film's work function less the substrate's, on the bare faces that join."}, "search": ["the learned potential PET-MAD, with D3's dispersion, relaxed 32 placings of 2 pairs of endings, and has a work of separation of 4.31 J/m² for this one", "PdCoO₂ ends, before relaxing and in one cell of its face, in Pd, CoO₂ at 1.0 Å, Pd at 2.0 Å, CoO₂ at 3.0 Å", "Mo₂B ends, before relaxing and in one cell of its face, in MoB, Mo at 0.6 Å, MoB at 1.9 Å, Mo at 2.4 Å"], "other_endings": ["in the same DFT with PdCoO₂ ending in CoO₂, Pd at 1.1 Å, CoO₂ at 2.1 Å, which ranks 0.56 J/m² behind: contact potential −1.66 eV and work of separation 3.73 J/m², with a bare work function of 5.75 eV for PdCoO₂ and Mo–O nearest across (its joined cell's furthest atom, of B, moved 0.39 Å)"], "bonding": "shortest distance across 2.02 Å (Mo–O, the film's atom first); contacts within 1.17 times their covalent radii and 0.7 Å of both atoms' shortest: Mo–O 8.7 per nm² at 2.02–2.32 Å, B–Pd 3.7 per nm² at 2.02–2.33 Å, B–Co 1.2 per nm² at 2.40 Å, Mo–Pd 14.8 per nm² at 2.44–2.99 Å, Mo–Co 4.9 per nm² at 2.56–2.73 Å", "structure": {"cell_A": [[-5.634, 0.0, 0.0], [0.0, -14.353, 0.0], [0.0, 0.0, 38.4]], "symbols": "O Co O Pd O Co O Pd O Co O Pd O Co O Pd O Co O Pd O Co O Pd O Co O Pd O Co O Pd O Co O Pd O Co O Pd O Co O Pd O Co O Pd O Co O Pd O Co O Pd O Co O Pd O Co O Pd O Co O Pd O Co O Pd O Co O Pd O Co O Pd O Co O Pd O Co O Pd O Co O Pd O Co O Pd Mo B Mo Mo B Mo Mo B Mo Mo B Mo Mo B Mo Mo B Mo Mo B Mo Mo B Mo Mo B Mo Mo B Mo Mo B Mo Mo B Mo Mo B Mo Mo B Mo Mo B Mo Mo B Mo Mo B Mo Mo B Mo Mo B Mo Mo B Mo Mo B Mo Mo B Mo Mo B Mo Mo B Mo Mo B Mo Mo B Mo Mo B Mo Mo B Mo", "substrate_atoms": 96, "positions_from_the_learned_potential_A": [[-2.82, -2.41, 7.5], [-4.23, -1.24, 7.72], [-4.23, -7.18, 7.74], [-2.82, -3.98, 8.66], [-4.23, -1.0, 9.53], [-4.23, -6.93, 9.6], [-2.82, -5.68, 9.73], [-4.23, -2.65, 10.65], [-4.23, -6.78, 11.51], [-2.82, -5.55, 11.63], [-4.23, -4.29, 11.76], [-2.82, -1.25, 12.63], [-2.81, -5.39, 13.51], [-4.23, -4.14, 13.66], [-2.82, -2.88, 13.81], [-2.79, -7.05, 14.61], [-4.23, -4.0, 15.55], [-2.84, -2.74, 15.7], [-4.25, -1.48, 15.78], [-4.11, -5.73, 16.63], [-2.87, -2.52, 17.69], [-4.28, -1.25, 17.73], [-2.91, -0.05, 17.9], [-2.45, -4.91, 18.79], [-0.0, -2.41, 7.5], [-1.41, -1.24, 7.72], [-1.41, -7.18, 7.74], [-0.0, -3.98, 8.66], [-1.41, -1.0, 9.53], [-1.41, -6.93, 9.6], [-0.0, -5.68, 9.73], [-1.41, -2.65, 10.65], [-1.41, -6.78, 11.51], [-0.0, -5.55, 11.63], [-1.41, -4.29, 11.76], [-0.0, -1.25, 12.63], [-5.63, -5.39, 13.51], [-1.41, -4.14, 13.66], [-0.0, -2.88, 13.78], [-5.6, -7.05, 14.63], [-1.41, -3.98, 15.54], [-0.03, -2.71, 15.67], [-1.45, -1.47, 15.83], [-1.3, -5.68, 16.57], [-0.04, -2.48, 17.55], [-1.47, -1.27, 17.8], [-0.07, -0.05, 17.84], [-5.27, -4.32, 18.38], [-1.41, -9.59, 7.5], [-2.82, -8.42, 7.72], [-2.82, -0.0, 7.74], [-1.41, -11.15, 8.66], [-2.82, -8.17, 9.53], [-2.82, -14.11, 9.6], [-1.41, -12.86, 9.73], [-2.82, -9.82, 10.65], [-2.82, -13.96, 11.51], [-1.41, -12.72, 11.63], [-2.82, -11.47, 11.76], [-1.41, -8.43, 12.63], [-1.41, -12.57, 13.51], [-2.82, -11.31, 13.64], [-1.4, -10.06, 13.77], [-1.44, -14.24, 14.61], [-2.81, -11.16, 15.52], [-1.4, -9.9, 15.66], [-2.8, -8.65, 15.77], [-2.9, -12.89, 16.54], [-1.4, -9.74, 17.54], [-2.76, -8.46, 17.76], [-1.3, -7.26, 17.84], [-1.68, -11.69, 18.49], [-4.23, -9.59, 7.5], [-0.0, -8.42, 7.72], [-0.0, -0.0, 7.74], [-4.23, -11.15, 8.66], [-0.0, -8.17, 9.53], [-0.0, -14.11, 9.6], [-4.23, -12.86, 9.73], [-0.0, -9.82, 10.65], [-5.63, -13.96, 11.51], [-4.23, -12.72, 11.63], [-5.63, -11.47, 11.76], [-4.23, -8.43, 12.63], [-4.23, -12.57, 13.51], [-5.63, -11.31, 13.65], [-4.22, -10.06, 13.79], [-4.25, -14.24, 14.59], [-5.63, -11.15, 15.52], [-4.2, -9.9, 15.68], [-5.59, -8.66, 15.81], [-0.11, -12.88, 16.52], [-4.15, -9.73, 17.66], [-5.6, -8.54, 17.77], [-4.23, -7.23, 18.13], [-4.45, -11.78, 18.43], [-3.13, -5.26, 30.9], [-1.42, -6.82, 30.6], [-0.46, -4.58, 30.47], [-5.11, -6.71, 29.3], [-1.43, -8.04, 29.08], [-2.41, -5.99, 28.65], [-0.42, -4.67, 27.49], [-1.4, -2.59, 27.1], [-0.46, -7.56, 26.9], [-2.35, -6.15, 25.68], [-1.39, -4.02, 25.39], [-5.17, -5.47, 25.1], [-0.46, -7.64, 23.88], [-1.4, -5.45, 23.69], [-0.43, -3.37, 23.27], [-5.26, -5.64, 22.09], [-1.39, -7.17, 21.61], [-2.35, -5.0, 21.55], [-0.62, -3.45, 20.47], [-1.37, -8.49, 20.33], [-0.26, -6.65, 19.57], [-0.32, -1.67, 30.9], [-4.24, -3.23, 30.6], [-3.28, -0.99, 30.47], [-2.29, -3.12, 29.3], [-4.24, -4.45, 29.08], [-5.22, -2.4, 28.65], [-3.24, -1.08, 27.49], [-4.22, -13.35, 27.1], [-3.28, -3.97, 26.9], [-5.17, -2.56, 25.68], [-4.21, -0.43, 25.39], [-2.35, -1.89, 25.1], [-3.3, -4.05, 23.86], [-4.23, -1.87, 23.64], [-3.22, -14.14, 23.3], [-2.43, -2.0, 22.09], [-4.25, -3.58, 21.65], [-5.11, -1.29, 21.45], [-3.17, -14.2, 19.95], [-4.28, -4.85, 20.22], [-3.32, -2.67, 19.72], [-3.13, -12.44, 30.9], [-1.42, -13.99, 30.6], [-0.46, -11.75, 30.47], [-5.11, -13.88, 29.3], [-1.43, -0.86, 29.08], [-2.41, -13.16, 28.65], [-0.42, -11.84, 27.49], [-1.4, -9.76, 27.1], [-0.46, -0.39, 26.9], [-2.35, -13.33, 25.68], [-1.39, -11.19, 25.39], [-5.17, -12.65, 25.1], [-0.46, -0.49, 23.86], [-1.39, -12.64, 23.68], [-0.4, -10.56, 23.3], [-5.18, -12.85, 22.16], [-1.45, -14.33, 21.62], [-2.24, -12.12, 21.53], [-0.39, -10.61, 20.43], [-1.4, -1.27, 20.2], [-0.34, -13.64, 19.69], [-0.32, -8.85, 30.9], [-4.24, -10.4, 30.6], [-3.28, -8.16, 30.47], [-2.29, -10.3, 29.3], [-4.24, -11.63, 29.08], [-5.22, -9.58, 28.65], [-3.24, -8.26, 27.49], [-4.22, -6.18, 27.1], [-3.28, -11.15, 26.9], [-5.17, -9.74, 25.68], [-4.21, -7.6, 25.39], [-2.35, -9.06, 25.1], [-3.27, -11.24, 23.89], [-4.22, -9.04, 23.68], [-3.24, -6.94, 23.29], [-2.38, -9.2, 22.19], [-4.16, -10.74, 21.76], [-5.06, -8.48, 21.53], [-3.23, -7.19, 20.1], [-4.18, -12.02, 20.42], [-3.17, -9.92, 19.83]], "relaxed_positions_A": [[-2.82, -2.41, 7.5], [-4.23, -1.24, 7.72], [-4.23, -7.18, 7.74], [-2.82, -3.98, 8.66], [-4.23, -1.0, 9.53], [-4.23, -6.93, 9.6], [-2.82, -5.68, 9.73], [-4.23, -2.65, 10.65], [-4.23, -6.78, 11.51], [-2.82, -5.55, 11.63], [-4.23, -4.29, 11.76], [-2.82, -1.25, 12.63], [-2.82, -5.4, 13.52], [-4.23, -4.15, 13.66], [-2.82, -2.88, 13.8], [-2.78, -7.06, 14.62], [-4.23, -4.02, 15.54], [-2.85, -2.75, 15.69], [-4.26, -1.49, 15.79], [-4.1, -5.77, 16.61], [-2.91, -2.55, 17.7], [-4.32, -1.27, 17.74], [-2.94, -0.07, 17.92], [-2.43, -5.0, 18.76], [-0.0, -2.41, 7.5], [-1.41, -1.24, 7.72], [-1.41, -7.18, 7.74], [-0.0, -3.98, 8.66], [-1.41, -1.0, 9.53], [-1.41, -6.93, 9.6], [-0.0, -5.68, 9.73], [-1.41, -2.65, 10.65], [-1.41, -6.78, 11.51], [-0.0, -5.55, 11.63], [-1.41, -4.29, 11.76], [0.0, -1.25, 12.63], [-5.63, -5.4, 13.52], [-1.41, -4.14, 13.65], [-0.01, -2.89, 13.78], [-5.59, -7.07, 14.63], [-1.42, -3.99, 15.54], [-0.04, -2.72, 15.68], [-1.47, -1.48, 15.84], [-1.29, -5.71, 16.55], [-0.07, -2.52, 17.54], [-1.5, -1.3, 17.8], [-0.1, -0.06, 17.8], [-5.27, -4.39, 18.39], [-1.41, -9.59, 7.5], [-2.82, -8.42, 7.72], [-2.82, -0.0, 7.74], [-1.41, -11.15, 8.66], [-2.82, -8.17, 9.53], [-2.82, -14.11, 9.6], [-1.41, -12.86, 9.73], [-2.82, -9.82, 10.65], [-2.82, -13.96, 11.51], [-1.41, -12.72, 11.63], [-2.82, -11.47, 11.76], [-1.41, -8.43, 12.63], [-1.41, -12.58, 13.51], [-2.81, -11.32, 13.64], [-1.4, -10.06, 13.77], [-1.45, -14.24, 14.61], [-2.8, -11.18, 15.51], [-1.38, -9.91, 15.67], [-2.79, -8.66, 15.79], [-2.91, -12.91, 16.55], [-1.39, -9.79, 17.54], [-2.72, -8.48, 17.77], [-1.26, -7.28, 17.82], [-1.72, -11.82, 18.55], [-4.23, -9.59, 7.5], [-0.0, -8.42, 7.72], [-0.0, -0.0, 7.74], [-4.23, -11.15, 8.66], [-0.0, -8.17, 9.53], [-0.0, -14.11, 9.6], [-4.23, -12.86, 9.73], [-0.0, -9.82, 10.65], [-5.63, -13.96, 11.51], [-4.23, -12.72, 11.63], [-5.63, -11.47, 11.76], [-4.23, -8.43, 12.63], [-4.23, -12.57, 13.51], [-5.63, -11.32, 13.64], [-4.22, -10.06, 13.79], [-4.26, -14.24, 14.61], [-5.63, -11.17, 15.51], [-4.18, -9.92, 15.68], [-5.58, -8.68, 15.81], [-0.11, -12.89, 16.49], [-4.1, -9.76, 17.67], [-5.58, -8.59, 17.78], [-4.2, -7.27, 18.11], [-4.51, -11.78, 18.41], [-3.12, -5.31, 30.91], [-1.41, -6.87, 30.61], [-0.45, -4.63, 30.48], [-5.09, -6.76, 29.31], [-1.41, -8.09, 29.09], [-2.39, -6.04, 28.66], [-0.41, -4.72, 27.5], [-1.39, -2.64, 27.11], [-0.45, -7.61, 26.91], [-2.33, -6.2, 25.69], [-1.38, -4.07, 25.4], [-5.15, -5.52, 25.11], [-0.44, -7.68, 23.88], [-1.39, -5.48, 23.7], [-0.41, -3.41, 23.3], [-5.24, -5.66, 22.1], [-1.38, -7.2, 21.61], [-2.33, -5.03, 21.54], [-0.6, -3.49, 20.45], [-1.38, -8.53, 20.31], [-0.24, -6.7, 19.58], [-0.3, -1.72, 30.91], [-4.22, -3.28, 30.61], [-3.27, -1.04, 30.48], [-2.27, -3.17, 29.31], [-4.23, -4.5, 29.09], [-5.21, -2.45, 28.66], [-3.22, -1.13, 27.5], [-4.2, -13.4, 27.11], [-3.26, -4.02, 26.91], [-5.15, -2.61, 25.69], [-4.19, -0.48, 25.4], [-2.34, -1.94, 25.11], [-3.27, -4.1, 23.87], [-4.21, -1.92, 23.66], [-3.19, -14.2, 23.29], [-2.42, -2.05, 22.1], [-4.22, -3.62, 21.67], [-5.08, -1.36, 21.46], [-3.12, -14.24, 19.98], [-4.25, -4.93, 20.21], [-3.27, -2.78, 19.72], [-3.12, -12.49, 30.91], [-1.41, -14.04, 30.61], [-0.45, -11.8, 30.48], [-5.09, -13.93, 29.31], [-1.41, -0.91, 29.09], [-2.39, -13.21, 28.66], [-0.41, -11.89, 27.5], [-1.39, -9.81, 27.11], [-0.45, -0.44, 26.91], [-2.33, -13.37, 25.69], [-1.38, -11.24, 25.4], [-5.15, -12.7, 25.11], [-0.43, -0.52, 23.85], [-1.37, -12.67, 23.68], [-0.38, -10.61, 23.3], [-5.15, -12.88, 22.14], [-1.4, -14.37, 21.63], [-2.2, -12.16, 21.49], [-0.36, -10.62, 20.39], [-1.38, -1.33, 20.2], [-0.27, -13.73, 19.69], [-0.3, -8.9, 30.91], [-4.22, -10.45, 30.61], [-3.27, -8.21, 30.48], [-2.27, -10.35, 29.31], [-4.23, -11.68, 29.09], [-5.21, -9.63, 28.66], [-3.22, -8.31, 27.5], [-4.2, -6.22, 27.11], [-3.26, -11.2, 26.91], [-5.15, -9.79, 25.69], [-4.19, -7.65, 25.4], [-2.34, -9.11, 25.11], [-3.25, -11.29, 23.88], [-4.21, -9.09, 23.69], [-3.21, -7.01, 23.29], [-2.37, -9.23, 22.18], [-4.13, -10.79, 21.75], [-5.07, -8.52, 21.55], [-3.27, -7.2, 20.12], [-4.15, -12.09, 20.37], [-3.19, -9.98, 19.79]], "largest_force_eV_per_A": 0.064}, "notes_on_the_results": {"warnings": ["The crystals have begun to react or mix, and the values include that. These atoms have lost at least half of their shortest bonds to their own crystal, and are bonded to the other: 1 Pd of PdCoO₂ (from O to B)."]}, "run_times": ["structure search with the learned potential PET-MAD and D3 (180 atoms): 382 s on 16 vCPUs (AMD EPYC).", "r²SCAN+rVV10 relaxation of a slab in our DFT code, 5 runs (84 to 180 atoms): 125 to 1,575 s each on 16 vCPUs (AMD EPYC).", "r²SCAN+rVV10 single point of a slab in our DFT code, 5 runs (84 to 180 atoms): 69 to 472 s each on 16 vCPUs (AMD EPYC, Intel Xeon)."]}